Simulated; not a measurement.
{"formula": "Th2S3", "space_group": "Pnma", "property": "relaxed structure and ground state", "method": {"name": "BLYP", "program": "dft", "in_general": "The crystal is relaxed with density functional theory in a plane-wave PAW code, using BLYP, a GGA functional, with spin. DFT starts from a learned potential's guess (PET-MAD or PET-OMat) where that lies near the starting structure, and from the starting structure too where the guess goes far. A few collinear magnetic orders are tried wherever a moment survives, and the relaxation keeps the starting symmetry unless such an order lowers it. All this is at 0 K, for perfectly ordered crystals, without zero-point energy, spin–orbit coupling, a Hubbard U or long-range dispersion forces."}, "notes": ["Thorium has no stable isotope, so this crystal is radioactive."], "values": {"volume_Å3_per_atom": 24.87, "density_g_per_cm3": 7.48, "formation_energy_eV_per_atom": -1.997, "band_gap_eV": 0.0, "magnetic_order": "none"}, "structure": {"cell": {"a": 11.035, "b": 3.988, "c": 11.3}, "sites": [["Th", "4c", 0.0173, 0.25, 0.1834], ["Th", "4c", 0.1937, 0.25, 0.5144], ["S", "4c", 0.1243, 0.25, 0.9453], ["S", "4c", 0.282, 0.25, 0.1974], ["S", "4c", 0.4463, 0.25, 0.8748]], "relaxed_in": "BLYP", "starting_structure": "a calculated one from the Materials Project", "before_relaxation": {"space_group": "Pnma", "cell": {"a": 10.877, "b": 3.933, "c": 10.972}, "sites": [["Th", "4c", 0.0184, 0.25, 0.1841], ["Th", "4c", 0.1953, 0.25, 0.5145], ["S", "4c", 0.1241, 0.25, 0.9446], ["S", "4c", 0.2811, 0.25, 0.2023], ["S", "4c", 0.4469, 0.25, 0.8764]]}}, "notes_on_the_results": {"notes": ["Relaxed Th₂S₃: space group Pnma, 20 atoms in the primitive cell, 24.87 Å³ per atom, 7.48 g/cm³", "Neighbours: Th1 has 7 S at 2.92 to 2.97 Å and 2 Th at 3.99 Å. Th2 has 8 S (7 at 2.88 to 3.00 and 1 at 3.71 Å). S1 has 5 Th (2 at 2.92 and 3 at 2.94 Å). S2 has 5 Th (4 at 2.88 to 2.93 and 1 at 3.71 Å). S3 has 5 Th (2 at 2.97, 2 at 2.98 and 1 at 3.00 Å).", "Formation energy: −1.997 eV per atom, from fcc Th (space group Fm-3m) and orthorhombic S₈ (space group Fddd).", "Magnetism: no moments. No lower state came from starting with parallel or opposed spins.", "Band gap (BLYP): none, so it is a metal. The density of states at the Fermi level, averaged over about 0.1 eV, is 0.70 per eV per atom."]}, "run_times": {"this_calculation": ["BLYP single point, 3 runs (20 atoms): from 14 s (84 k-points, light settings) to 49 s (24 k-points, spin-polarised) on 4 vCPUs, summing to 95 s.", "BLYP single point, 10 runs: from 8 s to 53 s (both of those: 20 atoms, 84 k-points, spin-polarised, light settings) on 16 vCPUs, summing to 4.5 min.", "BLYP relaxation (20 atoms, 90 k-points, 7 steps): 67 s on 16 vCPUs (Intel Xeon).", "BLYP single point with band energies (20 atoms, 90 k-points, bands at 120 k-points): 31 s on 16 vCPUs (Intel Xeon).", "Together these used 1.7 vCPU-hours."]}}